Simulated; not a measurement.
{"formula": "K2PbF4", "space_group": "Pbam", "property": "effective masses", "method": {"name": "r²SCAN without spin–orbit coupling or phonons, as the bare bands' conductivity masses, averaged over each edge's carriers at 300 K", "program": "The DFT code and BoltzTraP2 26.3.1"}, "notes": ["A carrier's mass is the harmonic mean over directions.", "The distance to the next band is the least at one k-point, among the states within 0.1 eV of the edge.", "Spin–orbit coupling on its heavy atoms can change the masses markedly.", "Coordinates of k are in the reciprocal axes of the conventional cell.", "The remaining notes are on the crystal's structure and ground state.", "Without spin–orbit coupling, the gap in r²SCAN of a halide of Tl or Pb is typically about 10% too narrow.", "With spin–orbit coupling a gap in r²SCAN is usually too narrow, so it needn't be nearer the real one than the gap without."], "caution": "Some of these results are doubtful; see the notes after them.", "structure": {"cell": {"a": 6.491, "b": 10.752, "c": 3.853}, "sites": [["K", "4g", 0.0642, 0.3168, 0], ["Pb", "2b", 0, 0, 0.5], ["F", "4g", 0.2309, 0.0433, 0], ["F", "4h", 0.1539, 0.7953, 0.5]], "relaxed_in": "r²SCAN", "starting_structure": "a calculated one from the Alexandria database"}, "values": {"electron_mass_mₑ": 0.96, "electron_masses_by_direction_mₑ": {"along c": 0.59, "along a": 0.92, "along b": 2.9}, "electron_density_of_states_mass_mₑ": 1.7, "effective_density_of_conduction_states_at_300_K_per_cm3": 5.5e+19, "conduction_bottom_at": "zone-boundary point k = (0.5, 0.5, 0)", "distance_to_the_next_conduction_band_eV": 0.0, "hole_mass_mₑ": 4.7, "hole_masses_by_direction_mₑ": {"along c": 1.8, "along a": 26, "along b": 30}, "hole_density_of_states_mass_mₑ": 9.9, "effective_density_of_valence_states_at_300_K_per_cm3": 7.9e+20, "valence_top_at": "near k = (0.31, 0, 0.5)", "distance_to_the_next_valence_band_eV": 0.0}, "ground_state": {"method": "r²SCAN", "program": "dft", "energy_above_hull_meV_per_atom": 14, "magnetic_order": "none"}, "notes_on_the_results": {"notes": ["Two bands meet at the conduction bottom, to within 5 meV."], "on_the_method": {"known_error": "We have no test on bands as narrow as its holes', whose masses depend strongly on the functional, and whose real carriers often hop as small polarons."}}, "run_times": {"this_property": ["r²SCAN single point with band energies (14 atoms, 36 k-points, bands at 46 k-points): 18 s on 4 vCPUs (AMD EPYC).", "r²SCAN single point with band energies, 4 runs (14 atoms, 36 k-points): from 9 s (bands at 252 k-points) to 17 s (bands at 222 k-points) on 16 vCPUs (AMD EPYC), summing to 51 s.", "BoltzTraP2, band interpolation and Boltzmann transport (14 atoms, 4 bands, 480 irreducible k-points): 4 s on 4 vCPUs (AMD EPYC).", "Together these used 15 vCPU-minutes."]}}